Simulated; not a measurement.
{"formula": "Mn4SiO4(TeO3)Br2", "space_group": "P2_1/m", "property": "one free layer's structure and bands, and the energy to peel it off the crystal", "method": {"name": "r²SCAN+U+rVV10 (U = 1.7 eV on Mn), with HSE06 for the gap that is marked so", "program": "dft", "known_error": "Layers with moments or a Hubbard U are all but untested against measurement, and in our tests of r²SCAN+rVV10 on others its exfoliation energies lay within the wide scatter of measurements for three crystals and 35% under the one measurement for a fourth, the gaps of 11 monolayers were on average a fifth narrower than tunnelling spectra give on a substrate (which itself narrows them), and the ionisation energies of three dichalcogenides were within 0.15 eV of the usual values on a substrate, so that with the narrow gaps their affinities came out 0.4 to 0.6 eV too large, while wide-gap BN's ionisation energy was 1.5 eV too small. Those tests were all without HSE06."}, "notes": ["The gap is called direct or indirect in the zone of the layer's magnetic cell.", "Here k is in the reciprocal vectors of the layer's cell.", "The layer's gap and levels depend on the Hubbard U, and on the program: in our tests on three such layers, two programs' gaps differed by 0.03 to 0.5 eV.", "The layer's other figures leave out spin–orbit coupling.", "The free layer keeps the order of spins that it has within the crystal, and no other was tried.", "The crystal's spins or orbitals distort it. The bulk structure given here averages that out, but the layer keeps it, and its strain and contacts are counted from the distorted crystal.", "The shortest contact between the crystal's layers is Te–Br.", "The layer was relaxed with about 14 Å of vacuum between its images, keeping its symmetry, and wasn't tested for distortions or unstable vibrations. Its cell is converged to about 0.3% by its stress, with any steps made between relaxations in fixed cells.", "The space group and the ground state are the bulk crystal's, as are the sizes of the errors in the later notes, though their warnings about the method hold for the layer too.", "The remaining notes are on the crystal's structure and ground state.", "In our tests on oxides of divalent Mn or Ni, the gap in r²SCAN with a U was mostly too narrow, by up to 1.8 eV.", "r²SCAN+U+rVV10 can choose the wrong magnetic order, or give one to a crystal that really has none."], "caution": "Some of these results are doubtful; see the notes after them.", "values": {"exfoliation_energy_meV_per_Å2": null, "exfoliation_energy_without_relaxing_the_layer_meV_per_Å2": 57.9, "layer_band_gap_eV": null, "layer_spacing_in_the_crystal_Å": 12.76, "shortest_contact_between_layers_Å": 3.1}, "structure": {"free_layer": {"layer_group_in_its_standard_setting": "p-1", "cell": {"a": 6.342, "b": 11.07, "gamma": 89.54}, "columns": ["element", "x", "y", "height_Å", "moment_within_its_sphere_μB"], "atoms": [["Mn", 0.2552, 0.4922, -4.339, -4.09], ["Mn", 0.2552, 0.9922, -4.339, 4.09], ["Mn", 0.7474, 0.4157, -2.147, 4.25], ["Mn", 0.7474, 0.9157, -2.147, -4.25], ["Mn", 0.0061, 0.1711, -1.774, 4.05], ["Mn", 0.0061, 0.6711, -1.774, -4.05], ["Mn", 0.4922, 0.1693, -1.685, -4.09], ["Mn", 0.4922, 0.6693, -1.685, 4.09], ["Mn", 0.5078, 0.3307, 1.685, -4.09], ["Mn", 0.5078, 0.8307, 1.685, 4.09], ["Mn", 0.9939, 0.3289, 1.774, 4.05], ["Mn", 0.9939, 0.8289, 1.774, -4.05], ["Mn", 0.2526, 0.0843, 2.147, 4.25], ["Mn", 0.2526, 0.5843, 2.147, -4.25], ["Mn", 0.7448, 0.0078, 4.339, -4.09], ["Mn", 0.7448, 0.5078, 4.339, 4.09], ["Si", 0.2456, 0.4191, -0.773, 0.0], ["Si", 0.2456, 0.9191, -0.773, 0.0], ["Si", 0.7544, 0.0809, 0.773, 0.0], ["Si", 0.7544, 0.5809, 0.773, 0.0], ["O", 0.9481, 0.0228, -3.737, 0.02], ["O", 0.9481, 0.5228, -3.737, -0.02], ["O", 0.5427, 0.0341, -3.43, 0.0], ["O", 0.5427, 0.5341, -3.43, 0.0], ["O", 0.7498, 0.2371, -3.04, 0.02], ["O", 0.7498, 0.7371, -3.04, -0.02], ["O", 0.2453, 0.055, -1.396, 0.01], ["O", 0.2453, 0.555, -1.396, -0.01], ["O", 0.0325, 0.3481, -1.212, 0.06], ["O", 0.0325, 0.8481, -1.212, -0.06], ["O", 0.4636, 0.3481, -1.174, -0.01], ["O", 0.4636, 0.8481, -1.174, 0.01], ["O", 0.7554, 0.0743, -0.876, -0.02], ["O", 0.7554, 0.5744, -0.876, 0.02], ["O", 0.2446, 0.4256, 0.876, -0.02], ["O", 0.2446, 0.9256, 0.876, 0.02], ["O", 0.5364, 0.1519, 1.174, -0.01], ["O", 0.5364, 0.6519, 1.174, 0.01], ["O", 0.9675, 0.1519, 1.212, 0.06], ["O", 0.9675, 0.6519, 1.212, -0.06], ["O", 0.7547, 0.445, 1.396, 0.01], ["O", 0.7547, 0.945, 1.396, -0.01], ["O", 0.2502, 0.2629, 3.04, 0.02], ["O", 0.2502, 0.7629, 3.04, -0.02], ["O", 0.4573, 0.4659, 3.43, 0.0], ["O", 0.4573, 0.9659, 3.43, 0.0], ["O", 0.0519, 0.4772, 3.737, 0.02], ["O", 0.0519, 0.9772, 3.737, -0.02], ["Te", 0.7353, 0.1243, -4.49, 0.0], ["Te", 0.7353, 0.6243, -4.49, 0.0], ["Te", 0.2647, 0.3757, 4.49, 0.0], ["Te", 0.2647, 0.8757, 4.49, 0.0], ["Br", 0.4396, 0.4994, -6.558, -0.02], ["Br", 0.4396, 0.9994, -6.558, 0.02], ["Br", 0.241, 0.2566, -4.213, -0.01], ["Br", 0.241, 0.7566, -4.213, 0.01], ["Br", 0.759, 0.2434, 4.213, -0.01], ["Br", 0.759, 0.7434, 4.213, 0.01], ["Br", 0.5604, 0.0006, 6.558, -0.02], ["Br", 0.5604, 0.5006, 6.558, 0.02]], "relaxed_in": "r²SCAN+U+rVV10 (U = 1.7 eV on Mn)"}, "bulk_crystal": {"cell": {"a": 5.546, "b": 6.452, "c": 12.788, "beta": 93.67}, "sites": [["Mn", "2e", 0.0407, 0.25, 0.3218], ["Mn", "2e", 0.1495, 0.25, 0.8338], ["Mn", "4f", 0.3565, 0.0047, 0.133], ["Si", "2e", 0.8448, 0.25, 0.061], ["O", "2e", 0.1206, 0.25, 0.1143], ["O", "2e", 0.4909, 0.25, 0.7642], ["O", "2e", 0.848, 0.25, 0.9323], ["O", "4f", 0.1048, 0.5475, 0.2726], ["O", "4f", 0.2934, 0.5363, 0.9091], ["Te", "2e", 0.7051, 0.25, 0.652], ["Br", "2e", 0.1545, 0.25, 0.5196], ["Br", "2e", 0.5764, 0.25, 0.3233]], "relaxed_in": "r²SCAN+U+rVV10 (U = 1.7 eV on Mn)", "starting_structure": "a measured one from the Crystallography Open Database"}}, "ground_state": {"method": "r²SCAN+U+rVV10", "program": "dft", "energy_above_hull_meV_per_atom": 0, "magnetic_order": "antiferromagnetic"}, "notes_on_the_results": {"notes": ["As the free layer relaxes it breaks or forms bonds (Br–Te goes from 3.98 to 3.12 Å), so it's no longer the crystal's layer. So the relaxed layer's figures are unreliable, and none is given as a value. Its structure is given as its runs left it.", "The layer changes its shape when it's freed, with atoms moving by up to 1.3 Å.", "The crystal's layers may have a better stacking, from which peeling would take more, but the search for it didn't settle.", "The layer's gap comes out indirect, with its valence top at a point near k = (0.27, 0.22) and its conduction bottom at k = (0.5, 0), but by under 0.1 eV, too little for the method to settle.", "In HSE06, by the DFT code, at the same positions and without spin–orbit coupling, the layer's gap is 3.86 eV. The crystal's gap in HSE06 is 3.78 eV.", "In the DFT code's r²SCAN+U+rVV10, the layer's gap is 2.93 eV with spin–orbit coupling and 2.97 eV without. The run with the coupling was started with the spins along the layer's normal.", "The cell given is the layer's magnetic one, with 2 times the area of its chemical cell.", "The remaining notes are on the crystal's structure and ground state.", "In its magnetic order, a distortion strains the crystal by up to 0.2% and shifts atoms by up to 0.02 Å, which is averaged out in the structure that is given."]}, "run_times": {"this_property": ["r²SCAN+U+rVV10 single point, 12 runs (60 atoms, spin-polarised): from 28 s to 52 s (both of those: 24 k-points) on 16 vCPUs (AMD EPYC), summing to 7.6 min.", "r²SCAN+U+rVV10 relaxation in a fixed cell, 5 runs (60 atoms, 8 k-points, spin-polarised, cell with vacuum): from 56 s (5 steps) to 1.8 min (11 steps) on 16 vCPUs (AMD EPYC), summing to 6.4 min.", "r²SCAN+U+rVV10 single point with band energies, 7 runs (60 atoms, spin-polarised, cell with vacuum): from 73 s (6 k-points, bands at 13 k-points) to 4.8 min (8 k-points, bands at 75 k-points) on 16 vCPUs (AMD EPYC), summing to 19 min.", "HSE06 single point with band energies, 2 runs (60 atoms, bands at 2 k-points, spin-polarised): 70 s (6 k-points) and 2.1 min (4 k-points, cell with vacuum) on 32 vCPUs (AMD EPYC).", "r²SCAN+U+rVV10+SOC single point with band energies (60 atoms, 6 k-points, bands at 13 k-points, cell with vacuum): 3.6 min on 16 vCPUs (AMD EPYC).", "Together these used 11 vCPU-hours."]}}